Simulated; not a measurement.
{"formula": "Sc5Rh2In4", "space_group": "Pbam", "property": "Bader charges", "method": {"name": "r²SCAN, with Bader's analysis of the density", "program": "our DFT code", "known_error": "In our tests on over 100 crystals, our DFT code's and VASP's mean charges of an element differed by 0.01 e in the median, and by about 0.3 e at most, in perchlorates, where our DFT code's match a calculation with all the electrons."}, "notes": ["Sites are numbered by element in the order of the structure's list, and are given only where an element's atoms differ by 0.05 e or more.", "A Bader charge is not an oxidation state: in a salt it's usually smaller, and in an alloy it also counts how the atoms share the space.", "Our own script averages the atoms' charges, and gives any maximum of the density on a bond between two like atoms of a non-metal or metalloid to those atoms.", "Electrons between the atoms, as in an electride, count as an atom's unless the density has a maximum there."], "structure": {"cell": {"a": 7.665, "b": 17.56, "c": 3.345}, "sites": [["Sc", "2a", 0, 0, 0], ["Sc", "4g", 0.1241, 0.4138, 0], ["Sc", "4g", 0.2436, 0.7212, 0], ["Rh", "4h", 0.0381, 0.306, 0.5], ["In", "4h", 0.0678, 0.8504, 0.5], ["In", "4h", 0.2033, 0.5672, 0.5]], "relaxed_in": "r²SCAN", "starting_structure": "a calculated one from the Materials Project"}, "values": {"mean_charges_e": {"Sc": 1.46, "Rh": -1.75, "In": -0.96}, "charges_of_unlike_sites_e": {"Sc1": 1.34, "Sc2": 1.44, "Sc3": 1.55, "In1": -0.83, "In2": -1.08}, "mean_basin_volumes_Å3": {"Sc": 12.1, "Rh": 24.8, "In": 28.7}}, "ground_state": {"method": "r²SCAN", "program": "our DFT code", "energy_above_hull_meV_per_atom": 0, "magnetic_order": "none"}, "run_times": {"this_property": ["Our DFT code, r²SCAN single point with Bader charges (22 atoms, 200 k-points): 32 s on 16 vCPUs (AMD EPYC)."]}}